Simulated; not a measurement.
{"formula": "Sr6AgN", "space_group": "C2/m", "property": "Bader charges", "method": {"name": "r²SCAN+rVV10, with Bader's analysis of the density", "program": "our DFT code", "known_error": "In our tests on over 100 crystals, our DFT code's and VASP's mean charges of an element differed by 0.01 e in the median, and by about 0.3 e at most, in perchlorates, where our DFT code's match a calculation with all the electrons."}, "notes": ["Sites are numbered by element in the order of the structure's list, and are given only where an element's atoms differ by 0.05 e or more.", "A Bader charge is not an oxidation state: in a salt it's usually smaller, and in an alloy it also counts how the atoms share the space.", "Our own script averages the atoms' charges, and gives any maximum of the density on a bond between two like atoms of a non-metal or metalloid to those atoms.", "Electrons between the atoms, as in an electride, count as an atom's unless the density has a maximum there."], "caution": "The crystal's structure or ground state is in some doubt; see the notes after the results.", "structure": {"cell": {"a": 7.521, "b": 12.272, "c": 7.084, "beta": 105.81}, "sites": [["Sr", "4i", 0.2497, 0, 0.6933], ["Sr", "8j", 0.1845, 0.348, 0.7381], ["Ag", "2a", 0, 0, 0], ["N", "2d", 0, 0.5, 0.5]], "relaxed_in": "r²SCAN+rVV10", "starting_structure": "a calculated one from the Alexandria database"}, "values": {"mean_charges_e": {"Sr": 0.71, "Ag": -2.14, "N": -2.09}, "charges_of_unlike_sites_e": {"Sr1": 0.63, "Sr2": 0.74}, "mean_basin_volumes_Å3": {"Sr": 38.4, "Ag": 61.0, "N": 23.3}}, "ground_state": {"method": "r²SCAN+rVV10", "program": "our DFT code", "energy_above_hull_meV_per_atom": 65, "magnetic_order": "ferromagnetic", "kind_of_order_is_decided_in_this_method": false}, "notes_on_the_results": {"notes": ["The remaining notes are on the crystal's structure and ground state.", "The magnetic order is undecided, since no order with opposed spins was tried. DFT often gives a metal weak moments that the real one lacks, so this one's may not be real."]}, "run_times": {"this_property": ["Our DFT code, r²SCAN+rVV10 single point with Bader charges, 2 runs (8 atoms, 288 k-points, spin-polarised): 2.8 to 3.7 min each on 16 vCPUs."]}}